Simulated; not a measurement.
{"formula": "Mg3CuGa12", "space_group": "P4/mmm", "property": "relaxed structure and formation energy", "method": {"name": "r²SCAN", "program": "dft", "known_error": "On alloys and other crystals with few anions or none in our tests, it missed measured formation enthalpies by 0.05 eV per atom and volumes by 1.5% on average. Its competing phases and elements may have used any of our builds. Put on one zero, their energies agreed within 0.13 meV per atom in nine of ten, but about one magnetic run in fifty ended in another state."}, "notes": ["A learned potential took the relaxation's first steps, and DFT finished it. No distortion of lower symmetry was looked for, except any that an order of spins or orbitals brings, so the crystal may be unstable against one.", "The hull is built from a list of measured and predicted phases of these elements, in the same method. Most of those were relaxed by a learned potential and then loosely by DFT, which in a few left the potential's cell as it was.", "In our tests the cohesive energies of 22 transition metals missed by 0.4 eV per atom on average, and a compound carries its elements' errors in proportion.", "The states at the Fermi level are averaged over about 0.1 eV.", "A label such as Mg1 counts that element's sites, in the structure's order.", "The formation energy is relative to hcp Mg, fcc Cu and α-Ga.", "Our list of phases has no other structure of this formula, so none was compared."], "values": {"formation_energy_eV_per_atom": 0.001, "energy_above_hull_meV_per_atom": 110, "cohesive_energy_eV_per_atom": 2.69, "band_gap_eV": 0.0, "states_at_fermi_level_per_eV_per_atom": 0.35, "unenhanced_sommerfeld_coefficient_mJ_per_K2_per_mol_of_atoms": 0.83, "density_g_per_cm3": 5.86, "volume_Å3_per_atom": 17.24, "magnetic_order": "none", "dimensions_of_bonding": 3, "is_polar": false, "nearest_neighbours_Å": {"Cu–Ga": 2.77, "Ga–Ga": 2.77, "Mg–Ga": 2.89}, "neighbours": {"Mg1 and Mg2": "12 Ga at 2.89 to 2.95 Å [cuboctahedron]", "Cu": "12 Ga (8 at 2.77 and 4 at 2.89 Å) [cuboctahedron]", "Ga1 and Ga3": "4 Mg at 2.89 Å and 8 Ga at 2.91 to 2.99 Å [cuboctahedron]", "Ga2": "8 Ga at 2.77 Å and 4 Cu at 2.89 Å [cuboctahedron]", "Ga4": "8 Ga (4 at 2.89, 2 at 2.91 and 2 at 2.94 Å) and 4 Mg (2 at 2.94 and 2 at 2.95 Å) [cuboctahedron]", "Ga5": "2 Cu at 2.77 Å, 8 Ga (2 at 2.77, 4 at 2.89 and 2 at 2.99 Å) and 2 Mg at 2.95 Å [cuboctahedron]"}, "shortest_distances_of_other_pairs_Å": {"Mg–Cu": 4.0}, "lowest_mixture_of_other_formulas": [{"formula": "Mg2Ga5", "space_group": "I4/mmm", "share_of_atoms": 0.656, "formation_energy_eV_per_atom": -0.137, "structure_is_from": "the Materials Project"}, {"formula": "CuGa2", "space_group": "Fm-3m", "share_of_atoms": 0.188, "formation_energy_eV_per_atom": -0.099, "structure_is_by_analogy": true}, {"formula": "Ga", "share_of_atoms": 0.156}], "energy_above_that_mixture_meV_per_atom": 110}, "structure": {"cell": {"a": 4.093, "c": 16.462}, "sites": [["Mg", "1a", 0, 0, 0], ["Mg", "2g", 0, 0, 0.2571], ["Cu", "1b", 0, 0, 0.5], ["Ga", "1c", 0.5, 0.5, 0], ["Ga", "1d", 0.5, 0.5, 0.5], ["Ga", "2h", 0.5, 0.5, 0.2539], ["Ga", "4i", 0, 0.5, 0.1282], ["Ga", "4i", 0, 0.5, 0.3865]], "relaxed_in": "r²SCAN", "before_relaxation": {"source": "a calculated one from the Alexandria database", "space_group": "P4/mmm", "cell": {"a": 4.233, "c": 16.227}, "sites": [["Mg", "1a", 0, 0, 0], ["Mg", "2g", 0, 0, 0.2567], ["Cu", "1b", 0, 0, 0.5], ["Ga", "1c", 0.5, 0.5, 0], ["Ga", "1d", 0.5, 0.5, 0.5], ["Ga", "2h", 0.5, 0.5, 0.2555], ["Ga", "4i", 0, 0.5, 0.1277], ["Ga", "4i", 0, 0.5, 0.3875]]}}, "notes_on_the_results": {"notes": ["The CuGa₂ in the mixture lies 21 meV per atom below a measured form, which is in space group P4/mmm (COD 1524302).", "No moments survive from a start with parallel spins."]}, "run_times": {"relaxation_and_ground_state": ["The learned potential PET-MAD, first guess at the structure, which DFT may not use (16 atoms): 14 s on 4 vCPUs (AMD EPYC).", "r²SCAN single point, 3 runs (16 atoms): from 16 s (144 k-points, light settings) to 26 s (144 k-points, spin-polarised, light settings) on 4 vCPUs (Intel Xeon), summing to 61 s.", "r²SCAN single point (16 atoms, 768 k-points): 11 s on 16 vCPUs (AMD EPYC).", "r²SCAN relaxation, 2 runs (16 atoms): 10 s (243 k-points, 6 steps) and 59 s (768 k-points, 5 steps) on 16 vCPUs.", "r²SCAN single point with band energies (16 atoms, 196 k-points, bands at 103 k-points): 22 s on 16 vCPUs (Intel Xeon).", "Together these used 32 vCPU-minutes."]}}